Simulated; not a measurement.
{"formula": "Cu2ZnSnSe4", "space_group": "I-4", "property": "surface energy and work function", "of": {"face": "(0 0 1)", "terminations": ["half a plane of CuZn, with 2 Se at 1.37 Å beneath it as cut", "half a plane of CuZn, with 2 Se at 1.37 Å beneath it as cut"]}, "method": {"name": "r²SCAN on a slab", "program": "dft", "known_error": "In our r²SCAN tests, work functions were 0.2 eV too low on average and up to 0.7 (37 faces of 16 crystals), and five elements' mean surface energies within 21% of measurement; compounds' are untested."}, "notes": ["The surface stress is rough: in our test on one face of a metal, it went from 0.8 to 1.9 N/m with the mesh and the thickness.", "The cut leaves half of one plane on each side, and a face that ends in a whole plane can have very different values.", "The cut breaks 6.2 Cu–Se (2.41 Å) and 6.2 Zn–Se (2.46 Å) bonds per nm², for the two new faces together.", "The slab's two sides end in the same planes, but their atoms may lie differently, so its energy and stress are their means, and any pair of numbers has one for each.", "The slab is bare and stoichiometric. A learned potential (PET-OMat) chose its cut and starting positions, from which r²SCAN relaxed it, with its middle held. A reconstruction may have been missed, and no other thickness was tried.", "The values leave out spin–orbit coupling.", "The remaining notes are on the crystal's structure and ground state.", "r²SCAN puts Cu's and Ag's filled d levels too high, so such a compound's gap is typically 0.6 to 1.1 eV too narrow, and can close."], "caution": "Some of these results are doubtful; see the notes after them.", "values": {"mean_surface_energy_J_per_m2": 0.71, "work_function_eV": null, "mean_tensile_surface_stress_averaged_over_directions_N_per_m": -0.2, "outer_atoms_move_out_from_slab_middle_A": [{"Cu": -0.62, "Zn": -0.65}, {"Cu": -1.2, "Zn": -1.27}]}, "structure": {"cell": {"a": 5.7, "c": 11.378}, "sites": [["Cu", "2a", 0, 0, 0], ["Cu", "2c", 0, 0.5, 0.25], ["Zn", "2b", 0, 0, 0.5], ["Sn", "2d", 0, 0.5, 0.75], ["Se", "8g", 0.2333, 0.259, 0.1201]], "relaxed_in": "r²SCAN", "starting_structure": "a calculated one from the Materials Project", "slab": {"atoms": 48, "thickness_A": 17.1, "surface_cell": {"a": 8.06, "b": 8.06, "gamma": 90.0}}}, "ground_state": {"method": "r²SCAN", "program": "dft", "energy_above_hull_meV_per_atom": 6, "magnetic_order": "none"}, "notes_on_the_results": {"notes": ["The crystal has next to no gap, but the slab has one of 0.21 eV, and its Fermi level is taken at the middle of that. So its levels are unreliable, and aren't given as values.", "Relaxing moves Zn atoms by up to 1.3 Å, so the values are of a face that has rearranged, and may no longer end as it was cut.", "Another cut of this face gives 0.75 J/m², as the mean of its two sides.", "Another cut of this face gives 0.8 J/m², as the mean of its two sides."]}, "run_times": {"this_property": ["The learned potential PET-OMat, first guess at the structure, which DFT may not use (8 atoms): 10 s on 4 vCPUs (AMD EPYC).", "The learned potential PET-OMat, screening and relaxations of candidate slabs, 3 runs (at most 112 atoms): from 60 s (1 face) to 3.5 min (14 faces) on 16 vCPUs, summing to 6.2 min.", "r²SCAN relaxation in a fixed cell, 6 runs (cell with vacuum): from 5.6 min (24 atoms, 49 k-points, 6 steps) to 50 min (48 atoms, 25 k-points, 6 steps) on 16 vCPUs (AMD EPYC), summing to 1.9 h.", "r²SCAN single point, 11 runs: from 58 s (8 atoms, 1,040 k-points) to 11 min (48 atoms, 49 k-points, cell with vacuum) on 16 vCPUs (AMD EPYC), summing to 48 min.", "r²SCAN single point with band energies, 3 runs (cell with vacuum): from 6.4 min (24 atoms, 80 k-points, bands at 29 k-points) to 39 min (48 atoms, 48 k-points, bands at 17 k-points) on 16 vCPUs (AMD EPYC), summing to 63 min.", "Together these used 62 vCPU-hours.", "These runs were for 6 cuts of its faces together."]}}